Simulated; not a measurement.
{"formula": "PbTiO3", "space_group": "P4mm", "property": "the gap and the moments in a hybrid functional", "method": {"name": "a hybrid functional, starting from the crystal as relaxed in r²SCAN", "program": "dft", "settings": {"hybrid": "r2SCAN0"}, "run_in": "r²SCAN0", "as_run": ["The DFT code calculated the crystal as relaxed in r²SCAN, with no atom moved, in r²SCAN0, which has 25% exact exchange at every range, with the rest of exchange and correlation from r²SCAN."], "in_general": "Bands and any moments are made self-consistent in the hybrid from the ground state's magnetic order, with atoms held and without spin–orbit coupling. The less a crystal screens, the more exact exchange it needs. In our tests against 125 nonmagnetic solids' measured gaps, HSE06 was mostly nearer where PBE0 gave under 5 eV, which averaged 0.5 too wide. PBE0 was nearer above. Beyond 6.5 eV both fell short. The DFT code gives the levels and the moments, and our own scripts find the band edges among them.", "caveats": ["Spin–orbit coupling, which is left out, may narrow this gap. In our tests on 186 insulators with lead, pooled over methods from PBE and r²SCAN to hybrids and G₀W₀, it took 0.3 eV off the gap in the median, and up to 1.4."]}, "notes": ["The DFT code calculated the crystal as relaxed in r²SCAN, with no atom moved, in r²SCAN0, which has 25% exact exchange at every range, with the rest of exchange and correlation from r²SCAN."], "structure": {"cell": {"a": 3.842, "c": 4.486}, "sites": [["Pb", "1a", 0, 0, 0], ["Ti", "1b", 0.5, 0.5, 0.4515], ["O", "1b", 0.5, 0.5, 0.8397], ["O", "2c", 0.5, 0, 0.3486]], "relaxed_in": "r²SCAN", "starting_structure": "a measured one from the Crystallography Open Database"}, "values": {"band_gap_by_r²SCAN0_in_eV": 4.06}, "notes_on_the_results": {"notes": ["Band gap (r²SCAN0): 4.06 eV, indirect, from X to Z. The least direct gap is 5.01 eV, at X. Spin–orbit coupling, which is left out, may narrow this gap. In our tests on 186 insulators with lead, pooled over methods from PBE and r²SCAN to hybrids and G₀W₀, it took 0.3 eV off the gap in the median, and up to 1.4. r²SCAN's own gap is 2.15 eV, and its least direct gap is 3.15 eV."]}, "run_times": {"this_calculation": ["r²SCAN0 single point with band energies (5 atoms, 180 k-points, bands at 2 k-points): 9 s on 16 vCPUs (AMD EPYC)."]}}